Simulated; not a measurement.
{"series": "Grain boundaries in Mo (bcc): the misorientation of the (114) twin, on other planes through [1-10]", "what_changes": "the plane's inclination to (114)", "about": "These values are gathered from the members' own records, and the series may have further members that aren't given here. A pair of members is compared in the methods that have both. The methods disagree on it if two put it in opposite orders, each by more than any stated margin, and it's otherwise too close to tell if one is within that margin. Signs are counted likewise. A percentage is null where the mean size is within the margin. Agreement between methods doesn't show that they're right.", "quantities": [{"quantity": "the boundary's energy, in J/m²", "methods_and_checks": ["DFT at 0 K in the DFT code, on the lowest form that a search with potentials found, but for any that was set aside. r²SCAN relaxed it, and PBEsol and RPBE are single points, scaled to their own bulk volumes. The parted faces keep the boundary's repeat, with no larger reconstruction, and may keep part of the boundary. This sort missed its lab check, of clean boundaries in metals. The median of three of our higher-energy boundaries stood for a polycrystal. The energies were measured hot, and ours are at 0 K. Works of separation are unchecked."], "members": [{"member": "0.0°, Σ9 (114)[1-10] symmetric tilt boundary", "r²SCAN": 2.092, "PBEsol": 2.046, "RPBE": 1.856}, {"member": "25.2°, Σ9 (7 7 10)/(-1 -1 14)[1-10] asymmetric tilt boundary", "r²SCAN": 2.264, "PBEsol": 2.224, "RPBE": 2.019}, {"member": "35.3°, Σ9 (111)/(-1-15)[1-10] asymmetric tilt boundary", "r²SCAN": 2.262, "PBEsol": 2.226, "RPBE": 2.027}, {"member": "70.5°, Σ9 (110)/(-7-78)[1-10] asymmetric tilt boundary", "r²SCAN": 2.262, "PBEsol": 2.215, "RPBE": 2.028}, {"member": "90.0°, Σ9 (221)[1-10] symmetric tilt boundary", "r²SCAN": 2.258, "PBEsol": 2.194, "RPBE": 2.015}], "agreement": {"margin": 0.02, "all methods": {"on_each_member's_sign": {"agree": 5, "disagree": 0}, "on_each_pair's_order": {"agree": 4, "disagree": 0, "too_close_to_tell": 6}}, "PBEsol against r²SCAN": {"on_each_member's_sign": {"agree": 5, "disagree": 0}, "on_each_pair's_order": {"agree": 4, "disagree": 0, "too_close_to_tell": 6}, "mean_difference": -0.0466, "mean_absolute_difference_as_percent_of_the_mean_size": 2.1, "mean_absolute_difference_in_changes_between_members_as_percent_of_their_mean_size": 18.1}, "RPBE against r²SCAN": {"on_each_member's_sign": {"agree": 5, "disagree": 0}, "on_each_pair's_order": {"agree": 4, "disagree": 0, "too_close_to_tell": 6}, "mean_difference": -0.239, "mean_absolute_difference_as_percent_of_the_mean_size": 10.7, "mean_absolute_difference_in_changes_between_members_as_percent_of_their_mean_size": 8.6}}}, {"quantity": "the work of separation, in J/m²", "methods_and_checks": ["DFT at 0 K in the DFT code, on the lowest form that a search with potentials found, but for any that was set aside. r²SCAN relaxed it, and PBEsol and RPBE are single points, scaled to their own bulk volumes. The parted faces keep the boundary's repeat, with no larger reconstruction, and may keep part of the boundary. This sort missed its lab check, of clean boundaries in metals. The median of three of our higher-energy boundaries stood for a polycrystal. The energies were measured hot, and ours are at 0 K. Works of separation are unchecked."], "members": [{"member": "0.0°, Σ9 (114)[1-10] symmetric tilt boundary", "r²SCAN": 4.62, "PBEsol": 4.9, "RPBE": 3.98}, {"member": "25.2°, Σ9 (7 7 10)/(-1 -1 14)[1-10] asymmetric tilt boundary", "r²SCAN": 4.42, "PBEsol": 4.72, "RPBE": 3.81}, {"member": "35.3°, Σ9 (111)/(-1-15)[1-10] asymmetric tilt boundary", "r²SCAN": 4.34, "PBEsol": 4.63, "RPBE": 3.73}, {"member": "70.5°, Σ9 (110)/(-7-78)[1-10] asymmetric tilt boundary", "r²SCAN": 4.0, "PBEsol": 4.27, "RPBE": 3.43}, {"member": "90.0°, Σ9 (221)[1-10] symmetric tilt boundary", "r²SCAN": 4.32, "PBEsol": 4.64, "RPBE": 3.72}], "agreement": {"margin": 0.04, "all methods": {"on_each_member's_sign": {"agree": 5, "disagree": 0}, "on_each_pair's_order": {"agree": 9, "disagree": 0, "too_close_to_tell": 1}}, "PBEsol against r²SCAN": {"on_each_member's_sign": {"agree": 5, "disagree": 0}, "on_each_pair's_order": {"agree": 9, "disagree": 0, "too_close_to_tell": 1}, "mean_difference": 0.292, "mean_absolute_difference_as_percent_of_the_mean_size": 6.7, "mean_absolute_difference_in_changes_between_members_as_percent_of_their_mean_size": 9.0}, "RPBE against r²SCAN": {"on_each_member's_sign": {"agree": 5, "disagree": 0}, "on_each_pair's_order": {"agree": 9, "disagree": 0, "too_close_to_tell": 1}, "mean_difference": -0.606, "mean_absolute_difference_as_percent_of_the_mean_size": 14.0, "mean_absolute_difference_in_changes_between_members_as_percent_of_their_mean_size": 11.2}}}, {"quantity": "the excess volume, in Å³/Å²", "methods_and_checks": ["DFT at 0 K in the DFT code, on the lowest form that a search with potentials found, but for any that was set aside. r²SCAN relaxed it, and PBEsol and RPBE are single points, scaled to their own bulk volumes. The parted faces keep the boundary's repeat, with no larger reconstruction, and may keep part of the boundary. This sort missed its lab check, of clean boundaries in metals. The median of three of our higher-energy boundaries stood for a polycrystal. The energies were measured hot, and ours are at 0 K. Works of separation are unchecked."], "members": [{"member": "0.0°, Σ9 (114)[1-10] symmetric tilt boundary", "r²SCAN": 0.28}, {"member": "25.2°, Σ9 (7 7 10)/(-1 -1 14)[1-10] asymmetric tilt boundary", "r²SCAN": 0.29}, {"member": "35.3°, Σ9 (111)/(-1-15)[1-10] asymmetric tilt boundary", "r²SCAN": 0.27}, {"member": "70.5°, Σ9 (110)/(-7-78)[1-10] asymmetric tilt boundary", "r²SCAN": 0.27}, {"member": "90.0°, Σ9 (221)[1-10] symmetric tilt boundary", "r²SCAN": 0.25}]}]}